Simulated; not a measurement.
{"formula": "FeCo2AlC", "space_group": "P4/mmm", "property": "optical response and colour of a metal", "method": {"name": "r²SCAN", "program": "dft", "known_error": "In our tests on 21 metals, its reflectance near 633 nm missed the measured one by 4 percentage points in the median, but by 19 to 28 in copper, TiN and AuAl₂, and in an earlier test by 38 in VN."}, "notes": ["The spectrum is that of independent particles, without local fields or spin–orbit coupling. The free electrons' damping isn't calculated, but taken as 0.1 eV. The transitions between bands are smeared by 0.1 eV, and their lifetimes, which would smooth peaks and dips, are left out.", "A reflectance is a flat surface's at normal incidence, and the colour is that of its mirror reflection in daylight. They and ε are means over polarisations. The film is free-standing and has that mean ε, and the sunlight is AM1.5G. The sphere is far smaller than the wavelength, and a value for a range is a mean over photon energy.", "These are the figures of the magnetic order that is given, and can change much with that order. The plasma energy and colour can be far off if the moments are false. Its magnetic order, with its orbitals, has less symmetry than the structure, and so adds to any difference between polarisations. Domains, or warmth, would average that part out.", "The lowest plasmon is taken as the first energy at which ε₁ rises through zero with an ε₂ under 2, or under 5 if that zero is sharp. The strongest peak of energy loss can lie far higher. Over 8 eV ε₁ often grazes zero, so the plasmon can be many eV wide, and another zero could have counted. Its energy hasn't been tested against measurement.", "The remaining notes are on the crystal's structure and ground state.", "r²SCAN puts the magnetic metals Cr, Fe and Co too low in energy beside many of their compounds, so one that has been made can seem unstable, most of all where that element is among its competing phases.", "r²SCAN can give a metal moments that are too large, or that the real one lacks, and can choose the wrong order."], "caution": "The crystal's structure or ground state is in some doubt; see the notes after the results.", "values": {"unscreened_plasma_energy_of_free_electrons_eV": 2.63, "polarisation_of_plasmon_and_onset": "along c", "lowest_plasmon_eV": 17.06, "interband_onset_eV": null, "reflectance_percent": {"450 nm": 42, "550 nm": 47, "633 nm": 51, "650 nm": 52}, "permittivity_at_633_nm": {"ε1": 0.36, "ε2": 18}, "interband_ε2": {"0.5 eV": 32, "0.75 eV": 29, "1 eV": 30, "1.25 eV": 29, "1.5 eV": 27, "2 eV": 17, "3 eV": 8.9, "5 eV": 9.0}, "colour_CIELAB": {"L*": 74, "a*": 0, "b*": 6, "C*": 7}, "sunlight_absorbed_by_an_opaque_piece_percent": 49, "daylight_through_a_10_nm_film_percent": 30, "width_of_hyperbolic_range_eV": null, "absorption_of_a_small_sphere_in_water_um2_per_um3": {"400 to 700 nm": 18, "700 to 1350 nm": 4.8}, "mean_interband_ε2_from_800_to_2500_nm": 30}, "structure": {"cell": {"a": 3.708, "c": 3.765}, "sites": [["Fe", "1a", 0, 0, 0], ["Co", "2e", 0, 0.5, 0.5], ["Al", "1c", 0.5, 0.5, 0], ["C", "1b", 0, 0, 0.5]], "relaxed_in": "r²SCAN", "starting_structure": "a calculated one from the Alexandria database"}, "ground_state": {"method": "r²SCAN", "program": "dft", "energy_above_hull_meV_per_atom": 256, "magnetic_order": "antiferromagnetic"}, "notes_on_the_results": {"notes": ["The free electrons' plasma energy is 2.63 eV (2.1 across c and 3.5 along c). The plasmon is given for light polarised along c, where the crystal conducts best. That polarisation's ε₁ first rises through zero at 0.57 eV, but with an ε₂ of 18 that is too damped to count as a plasmon. The lowest zero that is sharp, or has little loss, is the plasmon at 17.06 eV.", "Up to 8 eV, the mean ε₂ of the transitions between bands has local peaks of 33 at 0.6 eV and 12 at 5.9 eV. For light polarised along c, the ε₂ of the transitions between bands is already over 1 at 0.3 eV, the lowest energy that is looked at, so no onset is given. A clear window, in which it stays under 1 just above the plasmon, is looked for only where the plasmon lies under 5 eV.", "At 633 nm, by axis, ε is −1.4 + 19i across c and 3.9 + 15i along c. Depending on the polarisation, the reflectance runs from 46 to 56%, a contrast of 11 points by the unrounded values.", "Between 0.5 and 5 eV, a small sphere of it in water absorbs with its most prominent peak at 2.80 eV, where its cross-section for each volume is 26 μm² per μm³ and ε is 0.65 + 8.7i for the polarisation that absorbs most. By 5 eV that cross-section has risen further, to 36. The sphere's plasmon needs ε₁ near −3.5 and a small ε₂.", "From 0.31 eV to 0.40 eV the crystal is hyperbolic: ε₁ is negative for one polarisation and positive for another, and in both larger in size than ε₂. The loss matters least at 0.36 eV, where ε is 23 + 42i across c and −51 + 31i along c. Its lower end is set by the positive ε₁, and just beyond it ε is 38 + 38i across c. Its upper end is set by the positive ε₁, and just beyond it ε is 42 + 43i across c.", "The order of its spins splits polarisations that the structure makes alike, so its contrast between polarisations and any hyperbolic range may owe something to that order, and aren't given as values.", "The remaining notes are on the crystal's structure and ground state.", "In its magnetic order, a distortion strains the crystal by up to 0.7% and shifts atoms by up to 0.02 Å, which is averaged out in the structure that is given."]}, "run_times": {"this_property": ["r²SCAN single point with independent-particle optics (10 atoms, 1,000 k-points, 124 bands, k·p interpolation between the k-points, spin-polarised): 3.4 min on 16 vCPUs (Intel Xeon)."]}}